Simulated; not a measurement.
{"formula": "Sc3P", "space_group": "Cmcm", "property": "magnetic ordering temperature, exchange couplings and magnons", "method": {"name": "r²SCAN linear response, with a classical Monte Carlo", "program": "The DFT code and UppASD 6.0.2"}, "notes": ["The spins are turned slightly, with all the electrons free to relax, and the energy is mapped on E = −Σ J e·e over pairs of unit vectors, so a positive J favours parallel spins.", "The Curie–Weiss temperature is much rougher than an ordering temperature, and can have the wrong sign where couplings compete.", "A coupling's neighbours are the number of such pairs that an atom of its first site has, on average.", "An element's sites are numbered as they come in the structure."], "caution": "Some of these results are doubtful; see the notes after them.", "structure": {"cell": {"a": 3.662, "b": 10.908, "c": 8.221}, "sites": [["Sc", "4c", 0, 0.0684, 0.25], ["Sc", "8f", 0, 0.3593, 0.0547], ["P", "4c", 0, 0.7529, 0.25]], "relaxed_in": "r²SCAN", "starting_structure": "a calculated one from the Alexandria database"}, "values": {"neel_temperature_K": 205, "mean_field_temperature_K": 285, "curie_weiss_temperature_K": 168, "model_keeps_the_order": true, "magnon_bandwidth_meV": 362, "fastest_magnon_speed_km_per_s": 38, "mean_spins_with_what_they_induce_μB": {"Sc2": 0.61}, "chief_couplings": [{"pair": "Sc2–Sc2", "distance_Å": 3.14, "neighbours": 2, "spins": "parallel", "J_meV": 17.1}, {"pair": "Sc2–Sc2", "distance_Å": 3.21, "neighbours": 1, "spins": "parallel", "J_meV": 6.3}, {"pair": "Sc2–Sc2", "distance_Å": 3.21, "neighbours": 1, "spins": "opposed", "J_meV": 1.5}, {"pair": "Sc2–Sc2", "distance_Å": 3.66, "neighbours": 2, "spins": "parallel", "J_meV": 6.7}, {"pair": "Sc2–Sc2", "distance_Å": 4.87, "neighbours": 2, "spins": "parallel", "J_meV": 1.5}, {"pair": "Sc2–Sc2", "distance_Å": 4.87, "neighbours": 2, "spins": "opposed", "J_meV": -1.5}, {"pair": "Sc2–Sc2", "distance_Å": 5.01, "neighbours": 1, "spins": "parallel", "J_meV": 2.3}, {"pair": "Sc2–Sc2", "distance_Å": 5.13, "neighbours": 2, "spins": "opposed", "J_meV": -3.2}, {"pair": "Sc2–Sc2", "distance_Å": 5.75, "neighbours": 4, "spins": "opposed", "J_meV": -1.9}]}, "ground_state": {"method": "r²SCAN", "program": "dft", "energy_above_hull_meV_per_atom": 0, "magnetic_order": "antiferromagnetic"}, "notes_on_the_results": {"notes": ["In this calculation it is a metal. The moments on Sc1 (0.35 μB) and P (0.12 μB) count as induced, and not as spins. Induced moments are by Hirshfeld's partitioning.", "All of one atom's couplings add up to: Sc2 +73.7 meV. In such a sum each counts as positive where it favours this order. The model fades them out between 12 and 24 Å, and each sum is of the faded ones, though the chief couplings are given whole. In the model, parallel spins lie 15 meV per spin above this order, with the structure held.", "In the model this order is stable against every small turn, so no spiral, canting or other order lies lower.", "Moments this small change their size as they turn, which the model leaves out, so the temperatures may be wrong by a factor of two or more.", "The magnons are from linear spin-wave theory without anisotropy. The higher magnons would be broadened by the electrons' spin flips. The model holds these small moments at a fixed size, so its magnons may be far off.", "The response is on a k-mesh of 324 points, with a smearing of 0.1 eV.", "A metal's distant couplings converge slowly. In our test on 142 metals of up to 16 atoms, by the force theorem, a k-mesh 1.5 times as fine, with the couplings faded out by 36 Å, changed the mean-field temperature by a median 1%. It changed those stiffnesses and magnon speeds that we would give as values by a median 3%, and one in ten by over 14%, and it reversed the order's stability against small turns in 9 of the metals.", "The remaining notes are on the crystal's structure and ground state.", "DFT often gives a metal weak moments that the real one lacks, so this one's may not be real."]}, "run_times": {"this_property": ["r²SCAN single point (16 atoms, 48 k-points, spin-polarised, light settings): 29 s on 4 vCPUs (Intel Xeon).", "r²SCAN single point with exchange couplings (16 atoms, 324 k-points, spin-polarised): 93 min on 60 vCPUs (Intel Xeon).", "UppASD, classical Heisenberg Monte Carlo temperature scan with the model's ground state and spin waves (8 spins and 5,628 couplings per cell, supercells of some thousands of spins): 4.5 min on 4 vCPUs (AMD EPYC).", "Together these used 93 vCPU-hours."]}}